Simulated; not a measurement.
{"formula": "CdGaSbTe", "space_group": "R3m", "property": "Pockels effect", "method": {"name": "r²SCAN perturbation theory for χ⁽²⁾, the Raman tensors and the Born charges, and r²SCAN+rVV10 finite displacements for the vibrations at Γ, in a clamped cell at 0 K and at low optical frequency", "program": "The DFT code, with our own scripts for combining those by Veithen, Gonze and Ghosez's formula", "known_error": "The error of these figures isn't known, since our tests against measurement counted no such run."}, "notes": ["If spin–orbit coupling, which this response leaves out, makes the real gap narrower than r²SCAN's is without it, the electrons' response is probably larger, and if it closes or inverts the gap these values don't hold.", "The remaining notes are on the crystal's structure and ground state.", "The ground state's two gaps alone don't show whether spin–orbit coupling has inverted the bands.", "Without spin–orbit coupling, a narrow gap in r²SCAN+rVV10 of a compound of Sb, Te, Hg or Tl can be too wide as well as too narrow.", "With spin–orbit coupling a gap in r²SCAN+rVV10 is usually too narrow, unless the bands are inverted, so it needn't be nearer the real one than the gap without."], "caution": "Some of these results are doubtful; see the notes after them.", "structure": {"cell": {"a": 4.419, "c": 22.231}, "sites": [["Cd", "3a", 0, 0, 0], ["Ga", "3a", 0, 0, 0.4945], ["Sb", "3a", 0, 0, 0.1249], ["Te", "3a", 0, 0, 0.6143]], "relaxed_in": "r²SCAN+rVV10", "starting_structure": "a calculated one, made by putting other elements into a structure from the Materials Project or the Crystallography Open Database and relaxing it with the learned potential PET-OMat"}, "values": {"largest_r_pm_per_V": null, "largest_n3r_pm_per_V": null, "largest_n3r_over_the_permittivity_along_the_field_pm_per_V": null}, "ground_state": {"method": "r²SCAN+rVV10", "program": "dft", "energy_above_hull_meV_per_atom": 42, "magnetic_order": "none"}, "notes_on_the_results": {"notes": ["This run failed a check, so its figures are only in these notes, as calculated, and aren't given as values. In r²SCAN+rVV10 the least direct gap is only 0.33 eV, under our limit of 0.7 eV, below which a response of third order depends strongly on the gap, and may not be converged.", "The electrons' response keeps r²SCAN's own gap, which is about 0.3 eV on its k-mesh, though a mesh can miss the band edges. The cell is clamped, as above its acoustic resonances, so the part that a piezoelectric strain adds is left out.", "r in pm/V, with its electrons' and its ions' parts in brackets, and x along a and z along c: r₃₃ = −7.88 (−9.11, +1.23), r₂₂ = +3.09 (+5.25, −2.16), r₅₁ = +1.14 (+1.69, −0.55), r₁₃ = +0.67 (+1.48, −0.80), and symmetry gives the rest.", "The largest coefficient for any polarisation of the light and direction of the field is 7.88 pm/V, for light polarised along c and a field along c. The clamped permittivity along that field is 13.9.", "Of that coefficient, taken as positive, the electrons give +9.11 pm/V and the ions −1.23. The ions' largest part comes from the vibration at 198 cm⁻¹ (−1.25 pm/V, with its kinetic energy 72% on Ga, 15% on Te and 12% on Sb).", "The electrons' refractive index n at low frequency is 3.563 for light polarised across c and 3.332 along it. A field E changes the refractive index n by −n³rE/2.", "The product n³r reaches 291 pm/V, for about the same light and field as r.", "The ratio of n³r to the clamped permittivity along the field reaches 21.0 pm/V, for about the same light and field as r."]}, "run_times": {"this_property": ["r²SCAN DFPT Raman tensors and χ⁽²⁾ with their ground state (4 atoms, 5×5×5 k-mesh, 10×10×10 k-mesh for the density and further k-points of its own for the field's response): 7.8 min on 16 vCPUs (AMD EPYC).", "r²SCAN+rVV10 finite-difference Γ-point phonons with their ground state (4 atoms, 338 k-points): 33 s on 16 vCPUs (AMD EPYC).", "r²SCAN DFPT permittivity and Born charges with their ground state (4 atoms, 338 k-points, further k-points of its own for the field's response): 3.6 min on 4 vCPUs (Intel Xeon 6975P-C).", "Together these used 2.5 vCPU-hours."]}}